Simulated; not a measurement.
{"formula": "PdSnGe", "space_group": "F-43m", "property": "plasma frequency and Fermi velocity", "method": {"name": "r²SCAN", "program": "The DFT code and BoltzTraP2 26.3.1", "known_error": "In our tests on 28 metals, its plasma frequencies missed the measured ones by 13% in the median and were mostly too high, most of all in the magnets Fe and FeSn, at 1.7 and 2.6 times the measured."}, "notes": ["BoltzTraP2 interpolated the bands from 120 irreducible k-points. The sums over the Fermi surface are at 300 K, without spin–orbit coupling. The plasma frequency is Drude's, unscreened. All electrons are taken to have one mean free path λ, which isn't calculated. Correlations that make electrons heavier are left out."], "structure": {"cell": {"a": 6.26}, "sites": [["Pd", "4a", 0, 0, 0], ["Sn", "4c", 0.25, 0.25, 0.25], ["Ge", "4d", 0.75, 0.75, 0.75]], "relaxed_in": "r²SCAN", "starting_structure": "a calculated one from the Alexandria database"}, "values": {"plasma_frequency_eV": 6.6, "rms_fermi_velocity_1e5_m_per_s": 9.98, "resistivity_times_mean_free_path_1e-16_ohm_m2": 11.5}, "ground_state": {"method": "r²SCAN", "program": "dft", "energy_above_hull_meV_per_atom": 124, "magnetic_order": "none"}, "notes_on_the_results": {"notes": ["On their own k-mesh, these sums have 0.34 states per eV and atom at the Fermi level."]}, "run_times": {"this_property": ["r²SCAN single point with band energies, 3 runs (3 atoms, 9×9×9 k-mesh): from 6 s (bands at 56 k-points) to 12 s (bands at 320 k-points) on 4 vCPUs (AMD EPYC), summing to 27 s.", "BoltzTraP2, band interpolation and Boltzmann transport, 2 runs (3 atoms, 3 bands): 6 s (56 irreducible k-points) and 7 s (120 irreducible k-points) on 4 vCPUs (Intel Xeon).", "Together these used 2.7 vCPU-minutes."]}}